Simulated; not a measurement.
{"formula": "K3PaSn2S6", "space_group": "C2/m", "property": "point defect", "of": {"defect": "Zr on Pa's site"}, "method": {"name": "HSE06 supercell at one k-point, with the atoms held where r²SCAN+rVV10 left them after a search in PBEsol, and corrected for its size", "program": "VASP 6.6.1, with our DFT code for the band gap and the permittivities, and pydefect 0.10.1 for the correction"}, "notes": ["Charges from +1 to −1 were calculated, in a supercell of 48 atoms whose images lie 11.2 Å apart. There, at one mean-value k-point, away from Γ, VASP relaxed nine defect structures with PBEsol, and then, with r²SCAN+rVV10, the best at each charge that the defect held. A relaxation stops, often at its first step in the second functional, once it is predicted to gain under 4 meV more in the first or 8 meV in the second, and that gain is counted. One that runs out of steps may have up to 50 meV left. The size correction (after Kumagai and Oba) uses a static permittivity of 7 to 42 by axis.", "Only the nearest neighbours are listed, so longer bonds may be left out.", "The remaining notes are on the crystal's structure and ground state.", "Few compounds of Pa have been made, so a missing competing phase is likelier than usual.", "The gap in r²SCAN+rVV10 is typically 20 to 30% too narrow, by our tests.", "With spin–orbit coupling a gap in r²SCAN+rVV10 is usually too narrow, so it needn't be nearer the real one than the gap without."], "caution": "Some of these results are doubtful; see the notes after them.", "values": {"host_band_gap_eV": 2.06, "stable_charges": [0, -1], "transition_levels": [{"charges": "0/-1", "above_valence_band_eV": null, "below_conduction_band_eV": null}]}, "structure": {"cell": {"a": 7.24, "b": 12.52, "c": 7.479, "beta": 108.74}, "sites": [["K", "2a", 0, 0, 0], ["K", "4g", 0, 0.3246, 0], ["Pa", "2d", 0, 0.5, 0.5], ["Sn", "4h", 0, 0.1653, 0.5], ["S", "4i", 0.2609, 0, 0.7071], ["S", "8j", 0.2228, 0.3454, 0.7049]], "relaxed_in": "r²SCAN+rVV10", "starting_structure": "a calculated one from the Alexandria database"}, "ground_state": {"method": "r²SCAN+rVV10", "program": "our DFT code", "energy_above_hull_meV_per_atom": 0, "magnetic_order": "none"}, "notes_on_the_results": {"notes": ["VASP then ran HSE06 on two of the defect's structures and on the perfect cell, with the atoms held. Those are the states that were stable in r²SCAN or might become so, with any other spin that lay lowest in PBEsol but that neither of the two could hold, and the hybrid hasn't tested any other charge. The valence-band top is the perfect cell's highest level, moved by r²SCAN's step from its k-point to the true top, and the gap of 2.1 eV is HSE06's by our DFT code. These values leave out spin–orbit coupling, which narrows the ground state's gap by 0.16 eV.", "A carrier is widely spread in the hybrid. In so small a cell its exchange with itself and the size correction then make its level too deep, so that isn't settled. In our tests such acceptors came out 0.15 to 0.35 eV deeper than measured.", "As the Fermi level rises through the gap, the defect's charge goes from 0 to −1. (0/−1) isn't settled, and came out 0.33 eV above the valence-band top and 1.73 eV below the conduction-band bottom. No positive state was found to be stable in the gap.", "Counting from the valence-band top, the study from r²SCAN+rVV10's energies, in the same gap, has (0/−1) shallow, about 0.023 eV from the valence-band top by a hydrogen-like model.", "At a charge of −1, it has 6 S at 2.62 Å, where Pa had 6 S at 2.67 Å. At a charge of 0, with one unpaired electron, it has 6 S at 2.62 Å, where Pa had 6 S at 2.67 Å.", "At a charge of 0 a carrier has a wide orbital, which in so small a cell gains up to 0.10 eV too much by exchange with itself, so it may be bound that much less.", "Where Zr has a partly filled d or f shell, its levels are less sure, since its structures and spins come from semilocal functionals, and a hybrid too can misplace such a shell. Much of the conduction-band bottom lies on Pa, whose 5f levels r²SCAN+rVV10 misplaces, so the defect's levels are less sure than usual."], "on_the_method": {"known_error": "Only two deep acceptors' levels were checked, which were 0.06 and 0.13 eV deeper than measured."}}, "run_times": {"this_property": ["Our DFT code, r²SCAN single point, 2 runs (12 atoms): 7 s (30 k-points) and 18 s (5×5×5 k-mesh) on 4 vCPUs (AMD EPYC).", "Our DFT code, r²SCAN single point with band energies, 2 runs (12 atoms, 30 k-points): 7 s (bands at 56 k-points) and 9 s (bands at 77 k-points) on 16 vCPUs (AMD EPYC).", "Our DFT code, r²SCAN single point with band energies (12 atoms, 63 k-points, bands at 4 k-points): 15 s on 4 vCPUs (AMD EPYC).", "Our DFT code, HSE06 single point with band energies (12 atoms, 60 k-points, bands at 4 k-points): 3.3 min on 16 vCPUs (Intel Xeon).", "Our DFT code, r²SCAN DFPT Γ-point phonons, permittivity and Born charges with their ground state (12 atoms, 84 k-points, 128-point k-mesh for the field's response in a reduced basis, 1,152-point k-mesh for the sum of the electric susceptibility): 14 min on 16 vCPUs (AMD EPYC).", "pydefect, finite-size charge corrections, 10 runs: 2 to 3 s each on 4 vCPUs, summing to 23 s.", "Its runs, timed or not, include those on the perfect crystal, and the semilocal search for the defect's structures."]}}